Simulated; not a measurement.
{"formula": "Rb3Mg2NpSe6", "space_group": "C2/m", "property": "Mössbauer parameters", "of": {"nucleus": "237Np"}, "method": {"name": "r²SCAN+rVV10", "program": "dft", "known_error": "In our tests its isomer shifts missed 6 measured ones by 6 mm/s on average, of a range of 92."}, "notes": ["The parameters are for atoms at rest. They are calculated with harder PAW data than usual. Velocities are for the γ ray of 59.54 keV. The coupling is eQVzz, for the ground level's tabulated quadrupole moment Q of +3886 mb (Stone, IAEA, INDC(NDS)-0833, 2021).", "The isomer shift is against NpAl₂, from the density at the nucleus by a straight line that is fitted to the measured shifts of 6 sites. So few sites, of which only one is in a metal, make the known error itself unsure. The one of Np(VI) was missed by 16 mm/s when it was left out of the fit. We haven't compared this nucleus's calculated couplings with measured ones.", "Spin–orbit coupling is left out, which can move the gradients at and beside Np. In our tests it moved some heavy elements' by next to nothing, and Bi's in Bi₂Se₃ by over half.", "The gradients are those of the magnetic state, whose order, uneven filling of the orbitals or slight distortion can give a site a gradient or an asymmetry that the structure's symmetry forbids.", "The remaining notes are on the crystal's structure and ground state.", "A partly filled 5f shell has several states in r²SCAN, and a calculation can end in one that is up to 0.1 eV per atom above the lowest, with another gap and another ranking of the magnetic orders.", "The ground state's moments on neptunium are the spins alone, without the orbital moments that spin–orbit coupling brings. The real moments on neptunium, and their order, may be quite different, or they may vanish.", "r²SCAN puts the filled 5f levels of neptunium too high and the empty ones too low, so the real gap may be much wider than r²SCAN's.", "r²SCAN+rVV10 can choose the wrong magnetic order, or give one to a crystal that really has none."], "values": {"sites": {"Np": {"isomer_shift_mm_per_s": -14, "quadrupole_coupling_mm_per_s": null}}}, "structure": {"cell": {"a": 7.021, "b": 12.165, "c": 8.244, "beta": 106.45}, "sites": [["Rb", "2a", 0, 0, 0], ["Rb", "4g", 0, 0.3309, 0], ["Mg", "4h", 0, 0.1663, 0.5], ["Np", "2d", 0, 0.5, 0.5], ["Se", "4i", 0.2329, 0, 0.6918], ["Se", "8j", 0.2293, 0.3344, 0.6905]], "relaxed_in": "r²SCAN+rVV10", "starting_structure": "a calculated one from the Alexandria database"}, "ground_state": {"method": "r²SCAN+rVV10", "program": "dft", "energy_above_hull_meV_per_atom": 58, "magnetic_order": "antiferromagnetic"}, "notes_on_the_results": {"notes": ["At Np the calculation gives a quadrupole coupling eQVzz of +11.22 mm/s, from Vzz = +5.73 at 50° to its shortest bond (to Se) and η = 0.95, with Vzz in 10²¹ V/m².", "No quadrupole coupling is given as a value, since the f shell may be partly filled, and this calculation can't be relied on for which of its orbitals are filled.", "No hyperfine field is given, since at Np it usually comes mostly from the 5f electrons' orbital moment, which needs spin–orbit coupling."]}, "run_times": {"this_property": ["r²SCAN+rVV10 single point with electric field gradients (24 atoms, 72 k-points, spin-polarised, 800 eV cutoff): 9.5 min on 16 vCPUs (Intel Xeon)."]}}